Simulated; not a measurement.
{"series": "Guests making the same hops into vacancies of amorphous Ta₅₀N₃₂O₁₈, in which only the guest changes", "guest": "Na", "host": "amorphous Ta₅₀N₃₂O₁₈", "what": "One Na atom on a site of Ta, hopping into a vacancy of that site's element beside it. A real glass needn't diffuse by vacancies, which can close up, above all when it's warm.", "method": "Plane-wave PAW DFT in our DFT code, in neutral cells at the host's own lattice, with a Gaussian smearing of 0.1 eV and no vibrational terms. r²SCAN relaxed the atoms to about 0.025 eV/Å, and ran climbing-image elastic bands to 0.06, at the one k-point (¼, ¼, ¼) and without the program's default test that a top has only one unstable direction. Its energies are single points with a search for lower electronic states, on a shifted 2×2×2 mesh, with a smooth cutoff centred on 540 eV, and are extrapolated to no smearing. PBEsol and RPBE have the same structures, scaled to the host's volume in that functional, with no relaxation or search of their own, so a very low barrier can come out negative. They start from r²SCAN's state, or for a foreign guest from V to Ni afresh, with a moment on it.", "search": "The learned potential PET-MAD-S 1.6 tried 24 random vacancies, each with up to three of its nearest like atoms. 22 stayed open at both ends of a hop with a barrier, and each took its easiest such hop. r²SCAN ran 12 of them for the host's own atom, and these are among those that it confirmed. So they aren't a fair sample of all its sites, and probably favour that atom over a guest. A guest starts from that atom's band. The potential also relaxed three bowed paths for it, and r²SCAN ran the lowest that went another way, if that was about as low. Other neighbours' hops, and the vacancy's way back round the guest, weren't tried.", "definitions": "The substitution energy is that of exchanging a host atom for the guest, with both elements as reservoirs. It and the binding count from any lower state to which the host relaxed once its atom was put back (host_settled_by_eV). A vacancy's formation energy is against its own element too. The binding is positive where the guest makes the vacancy cheaper to form. The barrier is the path's top over its start. The activation over the host's own atom is the guest's barrier, less that atom's on the same hop and less the binding. An element's reference is its crystal, relaxed in each functional: body-centred cubic Na; body-centred cubic Ta. A rate is (kT/h) exp(−barrier/kT), with that prefactor assumed, for a guest that is already at the start. It ignores the hop back, and so is no rate of diffusion. Neighbours lie within 0.45 Å of the sum of the two covalent radii. Charges and volumes are Bader's, and are null where the program warned of unstable basins at or beside the guest, and for Be, whose charges proved erratic. Moments are Hirshfeld's, and in a host that is otherwise no magnet a small one on the cell alone may be an artefact. atoms_near lists those within 3.6 Å of the guest, by their x, y and z from it in Å. band is at the one k-point, and gives each image's distance of the guest from its start in Å, and its energy in eV. Of the other bands, an unfinished one was usually stopped as too high, so its top is no saddle, and one to no well ends under 0.05 eV below its top. band's_warnings are the program's own codes. estimated_change_at_a_relaxed_volume_eV comes from the pressures and the bulk modulus, and isn't included in any value.", "lab_check": "This sort of host hasn't been checked. In metallic glasses, changes between guests in the main method's mean activation over the host's own atom missed those in measured activation energies of diffusion by 105% of their size.", "known_errors": "Sites differ, and one guest's barriers in one host scatter by a median 60% of their mean. A missed path leaves a barrier too high. Twice as many bowed paths from another seed moved 48 barriers by a mean of 0.000 eV (0.0% of their mean size). Going from the one k-point to the mesh moved 1309 barriers of voids and vacancies by a mean of 0.05 eV (5% of their mean size), and a 3×3×3 mesh then moved 16 voids' barriers by a mean of 0.02 eV (1% of their mean size). VASP's r²SCAN, on the same structures, differed from 23 barriers by a mean of 0.005 eV (0.5% of their mean size). The test of a top's order left 13 voids' barriers unchanged, 12 of them in metallic glasses. Three more, in trial cells of nitrides, gave no comparison, as the repeat found a lower start. No larger cell was tried.", "the_host": {"cells": "3 periodic cells with no surface, chosen from four or five for a low energy and no strong Bragg peak, though so small a cell can be partly ordered or demixed. Learned potentials quenched them from the melt (NEP89, under 1 GPa, at about 100 and 600 K/ps; PET-MAD-S 1.6 at about 300 K/ps), with springs to keep hot anions from pairing. The learned PET-MAD-S 1.6 annealed each briefly and kept whichever of 410 or more local disturbances, swaps of unlike atoms among them, lowered it, and r²SCAN relaxed it to about zero stress. Such a glass can still settle further, and a deposited film can be more porous, less pure or crystalline.", "atoms_in_a_cell": {"N": 36, "O": 20, "Ta": 56}, "in_r²SCAN_without_spin": {"density_g_cm3": 13.16, "one_cell's_rough_bulk_modulus_GPa": 230, "states_at_the_Fermi_level_per_eV_and_atom": 0.28, "mean_Bader_charges_e": {"N": -1.71, "O": -1.29, "Ta": 1.56}}}, "over_the_hops": {"on_Ta_sites": {"substitution_energy_eV": {"count": 4, "mean": {"r²SCAN": 1.05, "PBEsol": 1.42, "RPBE": 1.23}, "r²SCAN's_range": [0.58, 1.47], "r²SCAN's_standard_error": 0.18, "methods'_agreement_beyond_0.05_eV": {"on_each_member's_sign": {"agree": 4, "disagree": 0}, "on_each_pair's_order": {"agree": 5, "disagree": 1}}}, "activation_over_the_host's_own_atom_eV": {"count": 2, "mean": {"r²SCAN": -1.6, "PBEsol": -1.59, "RPBE": -1.69}, "r²SCAN's_range": [-2.36, -0.84], "r²SCAN's_standard_error": 0.76, "methods'_agreement_beyond_0.05_eV": {"on_each_member's_sign": {"agree": 2, "disagree": 0}, "on_each_pair's_order": {"agree": 1, "disagree": 0}}}}}, "hops": [{"hop": 1, "cell": 1, "between_sites_of": "Ta", "substitution_energy_eV": {"r²SCAN": 1.03, "PBEsol": 1.43, "RPBE": 1.23}, "activation_over_the_host's_own_atom_eV": {"r²SCAN": -2.36, "PBEsol": -2.26, "RPBE": -2.56}, "barrier_of_the_host's_own_atom_eV": {"r²SCAN": 2.1, "PBEsol": 2.14, "RPBE": 1.8}, "vacancy's_formation_energy_with_no_guest_eV": {"r²SCAN": 0.29, "PBEsol": 0.33, "RPBE": -0.15}, "in_r²SCAN": {"with_no_vacancy": {"distance_from_the_site_Å": 0.2, "neighbours": {"N": {"count": 5, "shortest_Å": 2.13, "mean_Å": 2.28}, "Ta": {"count": 13, "shortest_Å": 2.92, "mean_Å": 3.27}}, "charge_e": 0.81, "volume_Å³": 6.5, "moment_μB": 0.0}, "at_the_start": {"neighbours": {"N": {"count": 5, "shortest_Å": 2.13, "mean_Å": 2.32}, "Ta": {"count": 11, "shortest_Å": 2.86, "mean_Å": 3.25}}, "charge_e": 0.82, "volume_Å³": 6.8, "moment_μB": 0.0, "atoms_near": "N -1.31 1.51 -0.74; N 0.57 -1.09 1.82; N 1.52 -1.22 -1.12; N -1.25 -2.01 -0.26; N -0.28 1.51 2.14; Ta 1.77 0.79 2.11; O 1.61 2.45 0.34; Ta 0.96 -0.02 -2.85; O 1.05 1.86 -2.17; Ta -0.56 2.96 0.55; Ta -1.74 -1.12 -2.25; Ta 2.44 -1.85 0.63; O 3.06 0.32 0.62; Ta 0.34 -2.95 -1.34; Ta -3.03 -1.22 0.38; Ta -0.87 -0.15 3.26; Ta -0.50 -2.96 1.76; Ta -0.92 2.29 -2.53"}, "at_the_top": {"neighbours": {"N": {"count": 2, "shortest_Å": 2.19, "mean_Å": 2.37}, "O": {"count": 3, "shortest_Å": 2.08, "mean_Å": 2.16}, "Ta": {"count": 7, "shortest_Å": 2.73, "mean_Å": 3.17}}, "charge_e": 0.84, "volume_Å³": 6.9, "moment_μB": 0.0, "atoms_near": "O 0.36 1.92 0.74; O 1.76 -0.45 1.21; N 0.21 -2.10 -0.59; O -0.48 1.01 -1.90; N -2.49 0.54 -0.11; Ta -0.56 -1.03 -2.47; Ta 0.43 -0.17 2.87; O 1.70 -0.76 -2.28; Ta -1.80 2.10 1.16; N -0.72 -1.96 2.24; Ta 1.05 -2.71 1.20; N -1.61 0.61 2.65; Ta 0.60 3.12 -0.94; Ta -2.26 1.76 -1.67; O 2.28 2.11 -1.30"}, "moving_most_across_the_top": "the guest", "at_the_end": {"neighbours": {"N": {"count": 1, "shortest_Å": 2.71, "mean_Å": 2.71}, "O": {"count": 6, "shortest_Å": 2.07, "mean_Å": 2.23}, "Ta": {"count": 8, "shortest_Å": 2.96, "mean_Å": 3.29}}, "charge_e": 0.86, "volume_Å³": 6.6, "moment_μB": 0.0}, "jump_Å": 3.34, "neighbours_left_behind": 12, "other_atoms_that_moved_over_1_Å": [], "band": [[0.0, 0.0], [0.1, 0.14], [0.1, 0.11], [0.2, 0.02], [0.8, 0.23], [1.6, 0.26], [2.4, -0.15], [3.1, -0.6], [3.3, -0.69], [3.3, -0.82], [3.3, -0.93]], "moved_with_spin": false, "rise_in_the_cell's_pressure_from_start_to_top_GPa": 1.89, "estimated_change_at_a_relaxed_volume_eV": {"barrier": 0.01}}}, {"hop": 2, "cell": 1, "between_sites_of": "Ta", "substitution_energy_eV": {"r²SCAN": 1.12, "PBEsol": 1.29, "RPBE": 1.22}, "activation_over_the_host's_own_atom_eV": {"r²SCAN": -0.84, "PBEsol": -0.91, "RPBE": -0.82}, "barrier_of_the_host's_own_atom_eV": {"r²SCAN": 1.73, "PBEsol": 1.81, "RPBE": 1.76}, "vacancy's_formation_energy_with_no_guest_eV": {"r²SCAN": 1.15, "PBEsol": 1.38, "RPBE": 0.66}, "in_r²SCAN": {"with_no_vacancy": {"distance_from_the_site_Å": 0.4, "neighbours": {"N": {"count": 4, "shortest_Å": 2.23, "mean_Å": 2.47}, "Ta": {"count": 12, "shortest_Å": 2.79, "mean_Å": 3.13}}, "charge_e": 0.77, "volume_Å³": 6.9, "moment_μB": 0.0}, "at_the_start": {"neighbours": {"N": {"count": 3, "shortest_Å": 2.18, "mean_Å": 2.37}, "Ta": {"count": 11, "shortest_Å": 2.84, "mean_Å": 3.13}}, "charge_e": 0.78, "volume_Å³": 7.0, "moment_μB": 0.0, "atoms_near": "N 1.36 1.70 -0.09; N -1.97 0.86 0.57; N -1.44 -1.87 1.34; Ta 2.12 0.81 1.71; Ta -2.70 -1.00 -0.12; N -0.25 -1.82 -2.25; Ta -0.59 -2.89 -0.35; Ta 0.37 2.46 -1.75; Ta -0.67 0.08 -2.97; Ta 2.88 0.52 -1.12; Ta -1.82 -0.17 2.57; Ta 2.49 -1.87 0.92; N -2.60 -0.28 -2.03; Ta 1.79 -1.74 -2.22; Ta -2.54 1.74 -1.32; O 1.55 -2.96 -0.59; Ta 0.20 -2.43 2.45"}, "at_the_top": {"neighbours": {"N": {"count": 2, "shortest_Å": 2.13, "mean_Å": 2.14}, "Ta": {"count": 9, "shortest_Å": 2.81, "mean_Å": 3.34}}, "charge_e": 0.8, "volume_Å³": 8.0, "moment_μB": 0.0, "atoms_near": "N -2.13 0.03 -0.07; N 1.49 1.07 -1.12; Ta 2.32 -0.40 1.53; Ta -1.94 -1.06 2.02; Ta 0.21 1.78 -2.48; N -1.47 -2.68 0.73; Ta 2.73 -0.37 -1.69; N -1.34 2.72 -1.47; Ta -2.73 -1.83 -0.73; Ta -2.66 0.90 -1.95; N 0.60 3.44 0.64"}, "moving_most_across_the_top": "the guest", "at_the_end": {"neighbours": {"N": {"count": 5, "shortest_Å": 2.18, "mean_Å": 2.3}, "Ta": {"count": 12, "shortest_Å": 2.98, "mean_Å": 3.22}}, "charge_e": 0.82, "volume_Å³": 6.5, "moment_μB": 0.0}, "jump_Å": 2.63, "neighbours_left_behind": 8, "other_atoms_that_moved_over_1_Å": [], "band": [[0.0, 0.0], [0.0, 0.01], [0.1, 0.04], [0.2, 0.2], [0.5, 0.23], [1.0, 0.32], [1.5, 0.22], [2.1, -0.3], [2.5, -0.65], [2.6, -0.88], [2.6, -0.99]], "moved_with_spin": false, "rise_in_the_cell's_pressure_from_start_to_top_GPa": 1.15, "estimated_change_at_a_relaxed_volume_eV": {"barrier": 0.01}}}, {"hop": 3, "cell": 2, "between_sites_of": "Ta", "no_barrier": "From both sites the guest relaxed to within 1 Å of one place, so it makes no hop between them.", "left_the_site": "With no vacancy beside it, the guest slid 1.7 Å off the site.", "no_binding": "The guest's places with and without the vacancy are 2.5 Å apart, so the difference between two sites would count as binding.", "doubts": ["At the start, the guest lies over 1 Å from its place in the hop of the host's own atom."], "substitution_energy_eV": {"r²SCAN": 0.58, "PBEsol": 1.03, "RPBE": 0.74}, "barrier_of_the_host's_own_atom_eV": {"r²SCAN": 0.73, "PBEsol": 0.62, "RPBE": 0.75}, "vacancy's_formation_energy_with_no_guest_eV": {"r²SCAN": 0.76, "PBEsol": 0.92, "RPBE": 0.44}, "in_r²SCAN": {"with_no_vacancy": {"distance_from_the_site_Å": 1.7, "neighbours": {"N": {"count": 3, "shortest_Å": 2.12, "mean_Å": 2.3}, "O": {"count": 3, "shortest_Å": 2.04, "mean_Å": 2.22}, "Ta": {"count": 10, "shortest_Å": 2.8, "mean_Å": 3.2}}, "charge_e": 0.83, "volume_Å³": 6.4, "moment_μB": 0.0}, "at_the_start": {"neighbours": {"N": {"count": 5, "shortest_Å": 2.18, "mean_Å": 2.51}, "O": {"count": 1, "shortest_Å": 2.24, "mean_Å": 2.24}, "Ta": {"count": 12, "shortest_Å": 3.05, "mean_Å": 3.38}}, "charge_e": 0.84, "volume_Å³": 7.3, "moment_μB": 0.0, "atoms_near": "N 1.35 -0.64 1.59; O -1.95 1.09 -0.13; N -0.67 -1.99 -1.08; N 0.32 2.10 1.46; N -1.39 -0.40 2.21; N -0.29 2.42 -1.40; Ta -0.88 -1.01 -2.73; Ta 1.50 2.80 -0.27; Ta 2.18 1.12 2.06; Ta 0.17 -1.24 3.01; Ta -2.88 0.46 1.47; Ta 1.03 1.30 -2.84; Ta -2.14 -2.60 -0.01; N 3.07 -1.42 -0.43; Ta -1.35 3.11 0.39; Ta -2.22 1.63 -2.07; Ta 3.38 0.53 -0.67"}}}, {"hop": 4, "cell": 3, "between_sites_of": "Ta", "no_binding": "The guest's places with and without the vacancy are 1.0 Å apart, so the difference between two sites might count as binding.", "doubts": ["Some of these results are doubtful; see the notes after them."], "substitution_energy_eV": {"r²SCAN": 1.47, "PBEsol": 1.92, "RPBE": 1.72}, "barrier_of_the_host's_own_atom_eV": {"r²SCAN": 1.41, "PBEsol": 1.34, "RPBE": 1.49}, "vacancy's_formation_energy_with_no_guest_eV": {"r²SCAN": -0.07, "PBEsol": 0.82, "RPBE": -0.15}, "in_r²SCAN": {"with_no_vacancy": {"distance_from_the_site_Å": 0.3, "neighbours": {"N": {"count": 4, "shortest_Å": 2.25, "mean_Å": 2.44}, "O": {"count": 1, "shortest_Å": 2.31, "mean_Å": 2.31}, "Ta": {"count": 12, "shortest_Å": 2.66, "mean_Å": 3.16}}, "charge_e": 0.79, "volume_Å³": 6.5, "moment_μB": 0.0}, "at_the_start": {"neighbours": {"N": {"count": 3, "shortest_Å": 2.16, "mean_Å": 2.27}, "O": {"count": 1, "shortest_Å": 2.14, "mean_Å": 2.14}, "Ta": {"count": 10, "shortest_Å": 2.95, "mean_Å": 3.29}}, "charge_e": 0.83, "volume_Å³": 7.1, "moment_μB": 0.0, "atoms_near": "O 0.84 -1.80 0.79; N 1.52 1.44 0.50; N -0.52 -0.94 -2.03; N -2.24 0.34 0.62; Ta -0.92 -2.61 -1.01; Ta -2.61 -0.11 -1.42; Ta 1.16 2.42 -1.30; O -1.48 -1.33 2.33; Ta 1.08 1.75 2.39; N -0.65 1.94 -2.47; N -0.38 3.20 -0.09; Ta -1.84 0.77 2.57; Ta 0.59 -1.67 2.80; Ta -2.84 -1.74 0.80; Ta 0.44 0.47 -3.41; N -0.02 0.45 3.51; N 3.47 -0.66 -0.43"}, "at_the_top": {"neighbours": {"N": {"count": 3, "shortest_Å": 2.17, "mean_Å": 2.39}, "O": {"count": 1, "shortest_Å": 2.19, "mean_Å": 2.19}, "Ta": {"count": 10, "shortest_Å": 2.87, "mean_Å": 3.28}}, "charge_e": 0.82, "volume_Å³": 7.3, "moment_μB": 0.0, "cell's_moment_μB": 0.4, "atoms_near": "N 1.66 1.34 0.38; O 0.90 -1.89 0.64; N -0.38 -0.98 -2.10; N -2.58 0.11 0.58; Ta -2.43 -0.20 -1.50; O -1.36 -1.39 2.19; Ta -0.70 -2.66 -1.04; Ta 1.32 2.34 -1.40; Ta 1.19 1.67 2.27; Ta -1.79 0.69 2.45; N -0.20 3.19 -0.23; N -0.50 1.89 -2.58; Ta 0.70 -1.70 2.70; N 0.06 0.41 3.41; Ta -2.74 -1.96 0.71; Ta 0.61 0.40 -3.50"}, "moving_most_across_the_top": "N, 2.7 Å from the guest", "at_the_end": {"neighbours": {"N": {"count": 4, "shortest_Å": 2.18, "mean_Å": 2.31}, "O": {"count": 1, "shortest_Å": 2.13, "mean_Å": 2.13}, "Ta": {"count": 11, "shortest_Å": 2.9, "mean_Å": 3.25}}, "charge_e": 0.82, "volume_Å³": 6.6, "moment_μB": 0.0}, "jump_Å": 1.48, "neighbours_left_behind": 3, "other_atoms_that_moved_over_1_Å": ["N 1.1"], "band": [[0.0, 0.0], [0.1, 0.05], [0.2, 0.21], [0.2, 0.02], [0.1, -0.14], [0.1, -0.17], [0.2, -0.18], [0.8, -0.16], [1.2, -0.26], [1.4, -0.31], [1.5, -0.31]], "moved_with_spin": false, "rise_in_the_cell's_pressure_from_start_to_top_GPa": -0.21, "estimated_change_at_a_relaxed_volume_eV": {"barrier": 0.0}}, "notes_on_the_results": {"doubts": ["The motion across the top is chiefly that of other atoms, so the barrier of the hopping atom's own step may differ."]}}], "run_times": ["r²SCAN relaxations and elastic bands in our DFT code, for a hop into a vacancy, 4 runs (111 atoms): 40 to 63 s each on one H200.", "searches for lower electronic states, and single points in r²SCAN, PBEsol and RPBE, in our DFT code, 6 runs (111 to 112 atoms): 53 to 161 s each on one H200.", "a search for paths on the learned potential PET-MAD-S 1.6, 4 runs (111 atoms): 58 to 693 s each on 4 vCPUs (AMD EPYC).", "r²SCAN relaxations and elastic bands in our DFT code, for a hop into a vacancy, 4 runs (111 atoms): 25 to 63 s each on one H100.", "searches for lower electronic states, and single points in r²SCAN, PBEsol and RPBE, in our DFT code, 9 runs (111 to 112 atoms): 52 to 216 s each on one H100.", "r²SCAN relaxations in our DFT code, of a guest on the host's site, 4 runs (112 atoms): 674 to 1,198 s each on 8 vCPUs (Intel Xeon).", "r²SCAN relaxation of an element's crystal in our DFT code, 2 runs (1 atoms): 10 to 19 s each on 8 vCPUs (AMD EPYC).", "PBEsol relaxation of an element's crystal in our DFT code, 2 runs (1 atoms): 8 to 14 s each on 8 vCPUs (AMD EPYC).", "RPBE relaxation of an element's crystal in our DFT code, 2 runs (1 atoms): 8 to 14 s each on 8 vCPUs (AMD EPYC)."]}